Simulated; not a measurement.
{"formula": "RhCu6Au2", "space_group": "P6/mmm", "property": "Bader charges", "method": {"name": "r²SCAN, with Bader's analysis of the density", "program": "our DFT code", "known_error": "In our tests on over 100 crystals, our DFT code's and VASP's mean charges of an element differed by 0.01 e in the median, and by about 0.3 e at most, in perchlorates, where our DFT code's match a calculation with all the electrons."}, "notes": ["A Bader charge is not an oxidation state: in a salt it's usually smaller, and in an alloy it also counts how the atoms share the space.", "Our own script averages the atoms' charges, and gives any maximum of the density on a bond between two like atoms of a non-metal or metalloid to those atoms.", "Electrons between the atoms, as in an electride, count as an atom's unless the density has a maximum there.", "The values leave out spin–orbit coupling.", "The remaining notes are on the crystal's structure and ground state.", "The magnetic orders were compared without spin–orbit coupling, which is strong on Rh, and can change which is lowest."], "caution": "The crystal's structure or ground state is in some doubt; see the notes after the results.", "values": {"mean_charges_e": {"Rh": -0.31, "Cu": 0.19, "Au": -0.41}, "mean_basin_volumes_Å3": {"Rh": 16.1, "Cu": 11.3, "Au": 17.7}}, "structure": {"cell": {"a": 7.219, "c": 2.642}, "sites": [["Rh", "1a", 0, 0, 0], ["Cu", "6k", 0.3287, 0, 0.5], ["Au", "2c", "1/3", "2/3", 0]], "relaxed_in": "r²SCAN", "starting_structure": "a calculated one from the Alexandria database"}, "ground_state": {"method": "r²SCAN", "program": "our DFT code", "energy_above_hull_meV_per_atom": 84, "magnetic_order": "antiferromagnetic", "kind_of_order_is_decided_in_this_method": false}, "notes_on_the_results": {"notes": ["The remaining notes are on the crystal's structure and ground state.", "The magnetic order is undecided, since the lowest states are too close to rank with confidence. DFT often gives a metal weak moments that the real one lacks, so this one's may not be real."]}, "run_times": {"this_property": ["Our DFT code, r²SCAN single point with Bader charges (18 atoms, 456 k-points, spin-polarised): 73 s on 16 vCPUs (AMD EPYC)."]}}